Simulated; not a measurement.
{"formula": "MgCu4Zn3", "space_group": "P4/mmm", "property": "Bader charges", "method": {"name": "r²SCAN, with Bader's analysis of the density", "program": "our DFT code", "known_error": "In our tests on over 100 crystals, our DFT code's and VASP's mean charges of an element differed by 0.01 e in the median, and by about 0.3 e at most, in perchlorates, where our DFT code's match a calculation with all the electrons."}, "notes": ["Sites are numbered by element in the order of the structure's list, and are given only where an element's atoms differ by 0.05 e or more.", "A Bader charge is not an oxidation state: in a salt it's usually smaller, and in an alloy it also counts how the atoms share the space.", "Our own script averages the atoms' charges, and gives any maximum of the density on a bond between two like atoms of a non-metal or metalloid to those atoms.", "Electrons between the atoms, as in an electride, count as an atom's unless the density has a maximum there."], "values": {"mean_charges_e": {"Mg": 1.59, "Cu": -0.43, "Zn": 0.05}, "charges_of_unlike_sites_e": {"Zn1": 0.08, "Zn2": -0.13, "Zn3": 0.2}, "mean_basin_volumes_Å3": {"Mg": 5.3, "Cu": 14.7, "Zn": 13.3}}, "structure": {"cell": {"a": 4.105, "c": 6.174}, "sites": [["Mg", "1a", 0, 0, 0], ["Cu", "4i", 0, 0.5, 0.2638], ["Zn", "1b", 0, 0, 0.5], ["Zn", "1c", 0.5, 0.5, 0], ["Zn", "1d", 0.5, 0.5, 0.5]], "relaxed_in": "r²SCAN", "starting_structure": "a calculated one from the Alexandria database"}, "ground_state": {"method": "r²SCAN", "program": "our DFT code", "energy_above_hull_meV_per_atom": 42, "magnetic_order": "none"}, "run_times": {"this_property": ["Our DFT code, r²SCAN single point with Bader charges (8 atoms, 810 k-points): 24 s on 4 vCPUs (AMD EPYC)."]}}